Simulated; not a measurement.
{"formula": "ScAl3", "space_group": "Pm-3m", "property": "relaxed structure and ground state", "method": {"name": "BLYP", "program": "dft", "in_general": "The crystal is relaxed with density functional theory in a plane-wave PAW code, using BLYP, a GGA functional, with spin. DFT starts from a learned potential's guess (PET-MAD or PET-OMat) where that lies near the starting structure, and from the starting structure too where the guess goes far. A few collinear magnetic orders are tried wherever a moment survives, and the relaxation keeps the starting symmetry unless such an order lowers it. All this is at 0 K, for perfectly ordered crystals, without zero-point energy, spin–orbit coupling, a Hubbard U or long-range dispersion forces."}, "structure": {"cell": {"a": 4.151}, "sites": [["Sc", "1a", 0, 0, 0], ["Al", "3c", 0, 0.5, 0.5]], "relaxed_in": "BLYP", "starting_structure": "a calculated one from the Materials Project", "before_relaxation": {"space_group": "Pm-3m", "cell": {"a": 4.088}, "sites": [["Sc", "1a", 0, 0, 0], ["Al", "3c", 0, 0.5, 0.5]]}}, "values": {"volume_Å3_per_atom": 17.89, "density_g_per_cm3": 2.92, "formation_energy_eV_per_atom": -0.463, "band_gap_eV": 0.0, "magnetic_order": "none"}, "notes_on_the_results": {"notes": ["Relaxed ScAl₃: space group Pm-3m, 4 atoms in the primitive cell, 17.89 Å³ per atom, 2.92 g/cm³", "Neighbours: Sc has 12 Al at 2.94 Å [cuboctahedron]. Al has 4 Sc at 2.94 Å and 8 Al at 2.94 Å [cuboctahedron].", "Formation energy: −0.463 eV per atom, from hcp Sc (space group P6_3/mmc) and fcc Al (space group Fm-3m).", "Magnetism: no moments. No lower state came from starting with parallel or opposed spins.", "Band gap (BLYP): none, so it is a metal. The density of states at the Fermi level, averaged over about 0.1 eV, is 0.34 per eV per atom."]}, "run_times": {"this_calculation": ["BLYP single point, 8 runs: from 1 s (4 atoms, 500 k-points, spin-polarised, light settings) to 3 s (8 atoms, 250 k-points, spin-polarised, light settings) on 4 vCPUs, summing to 15 s.", "BLYP relaxation, 2 runs (4 atoms): 4 s (9×9×9 k-mesh, 5 steps) and 9 s (3,456 k-points, 4 steps) on 4 vCPUs (Intel Xeon).", "BLYP single point with band energies (4 atoms, 686 k-points, bands at 118 k-points): 2 s on 4 vCPUs (Intel Xeon).", "Together these used 2.0 vCPU-minutes."]}}